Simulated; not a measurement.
{"formula": "YNiGe3", "space_group": "Cmmm", "property": "Seebeck coefficient against doping and temperature", "of": {"carriers": "holes"}, "method": {"name": "Boltzmann equation at a constant relaxation time, on HSE06's bands with spin–orbit coupling, as our own script fitted them to its levels and r²SCAN's", "program": "The DFT code and BoltzTraP2 26.3.1", "known_error": "In our tests on five undoped semimetals at 300 K, it had the wrong sign in two, and missed the measured coefficients by 8 to 79 μV/K, while it gave another, Fe₂VAl, a false gap of about 1 eV. In later tests with the DFT code on ScAs and WSi₂, whose bands overlap by over 1 eV, it had the right signs, and missed their small coefficients by up to 7 μV/K. Our only test on a doped crystal whose bands overlap by over 0.1 eV in r²SCAN was Cu₃SbSe₄, which is really a semiconductor, and there it missed measured coefficients by up to 370 μV/K."}, "notes": ["Each mass is that of one parabolic band with as many holes and the same conductivity or Seebeck coefficient. Those are of the holes alone, and count the undoped crystal's own among them. The Seebeck mass is null where no such band was found.", "The values without an axis are for grains of all orientations side by side.", "While one sign of carrier conducts, the coefficient depends on how the relaxation time changes with energy, and not on its length. The second set of values has scattering in proportion to the density of states, which in doped crystals missed measurements by more, nearly always falling short, and sometimes had the wrong sign. Among undoped semimetals it had the measured sign in CoSi, NbP, NbAs, TaAs and ScAs, but on r²SCAN's bands not in Fe₂VAl.", "Doping only moves the Fermi level in the static crystal's bands, which is crude at 10²¹ per cm³. Phonon drag and polarons are left out, and whether the crystal can be so doped or so heated isn't calculated."], "caution": "Some of these results are doubtful; see the notes after them.", "values": {"seebeck_coefficient_microvolt_per_K": null}, "structure": {"cell": {"a": 4.073, "b": 21.48, "c": 4.082}, "sites": [["Y", "4i", 0, 0.1685, 0], ["Ni", "4j", 0, 0.39, 0.5], ["Ge", "4i", 0, 0.4428, 0], ["Ge", "4j", 0, 0.0574, 0.5], ["Ge", "4j", 0, 0.2837, 0.5]], "relaxed_in": "r²SCAN", "starting_structure": "a calculated one from the Materials Project"}, "ground_state": {"method": "r²SCAN", "program": "dft", "energy_above_hull_meV_per_atom": 0, "magnetic_order": "none"}, "notes_on_the_results": {"notes": ["The interpolation misses further points by about 16 meV and puts a band edge 70 meV beyond every calculated level, which is more than our check allows. So the figures are only a guide, and aren't counted as this crystal's values.", "The bands are r²SCAN's, corrected by a fit to HSE06's own levels at 66 k-points. Near the edges the fit misses a point that is left out of it by about 19 meV, on average.", "The bands have an overlap of 2.85 eV, against an overlap of 2.12 eV in r²SCAN with spin–orbit coupling. A narrow gap or an overlap can change much with the method, and these results with it. HSE06 was made self-consistent on a thin k-mesh, which can widen a narrow gap by about 0.05 eV.", "Within 0.3 eV of their top, the valence bands have maxima at a point near k = (0.23, 0, 0.05) (2 valleys) and at a point near k = (0.1, 1, 0.22) (4 valleys, 0.03 eV lower). Here k is in the reciprocal axes of the conventional cell. Valleys with a barrier of under 15 meV between them count as one.", "BoltzTraP2 interpolated the bands from 813 k-points that symmetry leaves distinct, and misses further points in and around the overlap by about 16 meV.", "If the real crystal has a gap, even HSE06 may leave it too narrow or closed, since the structure was relaxed without one, which can move the bonds that set it.", "The undoped crystal's own electrons and holes change the coefficient by 10 μV/K or more up to 10²¹ per cm³ at 300 K, up to 10²¹ at 600 K and up to 10²¹ at 900 K, and the second set's often at heavier doping and lower temperature too. Those values hang on the overlap, and on giving electrons and holes the same relaxation time.", "The undoped values hang on the overlap, and the coefficient above all on the assumption that electrons and holes have the same relaxation time.", "The highest power factor is sought among the dopings of 10¹⁷ to 10²¹ per cm³ that give the coefficient the carriers' own sign, and leave the Fermi level within 0.5 eV of the overlap. At 300, 600 and 900 K it is still rising at one of those limits. At 300, 600 and 900 K its coefficient is under 100 μV/K in size, so the carriers' own conduction of heat would leave a poor thermoelectric."]}, "run_times": {"this_property": ["r²SCAN+SOC single point with band energies, 15 runs (10 atoms, 280 k-points): from 22 s (bands at 11 k-points) to 51 s (bands at 89 k-points) on 16 vCPUs (AMD EPYC), summing to 8.5 min.", "Gaussian-process model of a hybrid's correction to the bands, 5 runs: 1 to 2 s each on 4 vCPUs (Intel Xeon), summing to 6 s.", "HSE06+SOC single point with band energies, 5 runs (10 atoms, 36 k-points, light settings): from 8.4 min (bands at 9 k-points) to 11 min (bands at 12 k-points) on 16 vCPUs (AMD EPYC), summing to 49 min.", "BoltzTraP2, band interpolation and Boltzmann transport (10 atoms, 20 bands, 813 irreducible k-points): 45 s on 4 vCPUs (Intel Xeon).", "BoltzTraP2, band interpolation and search for valleys (10 atoms, 20 bands, 813 irreducible k-points): 31 s on 4 vCPUs (Intel Xeon).", "Together these used 16 vCPU-hours."]}}